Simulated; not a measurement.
{"formula": "Cs2I4O11", "space_group": "P2_1/c", "property": "relaxed structure and formation energy", "method": {"name": "r²SCAN", "program": "our DFT code", "known_error": "On oxides and halides in our tests, it missed measured formation enthalpies by 0.07 eV per atom and volumes by 1% on average. Its competing phases and elements may have used any of our builds. Put on one zero, their energies agreed within 0.13 meV per atom in nine of ten, but about one magnetic run in fifty ended in another state."}, "notes": ["A learned potential took the relaxation's first steps, and DFT finished it. No distortion of lower symmetry was looked for, except any that an order of spins or orbitals brings, so the crystal may be unstable against one.", "The values with spin–orbit coupling rest on a further run, with no atom moved. All the others leave it out. In our tests on six compounds, our DFT code and VASP differed by 0.01 eV per atom on average in the coupling's effect on the formation energy.", "The hull is built from a list of measured and predicted phases of these elements, in the same method. Most of those were relaxed by a learned potential and then loosely by DFT, which in a few left the potential's cell as it was.", "A label such as Cs1 counts that element's sites, in the structure's order.", "The formation energy is relative to bcc Cs, solid I₂ and O₂ molecules.", "The gap in r²SCAN is typically 20 to 30% too narrow, by our tests."], "values": {"formation_energy_eV_per_atom": -0.713, "energy_above_hull_meV_per_atom": 0, "cohesive_energy_eV_per_atom": 2.93, "band_gap_eV": 3.5, "gap_is_direct": false, "least_direct_gap_eV": 3.59, "density_g_per_cm3": 4.77, "volume_Å3_per_atom": 19.44, "magnetic_order": "none", "formation_energy_with_spin_orbit_eV_per_atom": -0.699, "band_gap_with_spin_orbit_eV": 3.43, "least_direct_gap_with_spin_orbit_eV": 3.52, "dimensions_of_bonding": 3, "is_polar": false, "nearest_neighbours_Å": {"I–O": 1.8, "Cs–O": 3.17}, "neighbours": {"Cs1 and Cs2": "9 O at 3.17 to 3.56 Å [more O from 3.87 Å]", "I1 and I4": "4 O (3 at 1.80 to 1.96 and 1 at 2.43 to 2.48 Å) [IO₃ trigonal pyramid]", "I2": "4 O (2 at 1.80, 1 at 2.11 and 1 at 2.13 Å, the nearest two 102° apart)", "I3": "3 O at 1.82 Å [IO₃ trigonal pyramid]", "O1 and O11": "3 I (2 at 1.94 to 2.13 and 1 at 2.43 to 2.48 Å, the nearest two 118 to 122° apart)", "O2, O3, O4, O5, O6, O7, O8 and O10": "1 I at 1.80 to 1.82 Å and 2 Cs at 3.21 to 3.48 Å", "O9": "1 I at 1.80 Å and 2 Cs at 3.17 and 3.56 Å"}, "lowest_mixture_of_other_formulas": [{"formula": "CsIO3", "space_group": "Pmn2_1", "share_of_atoms": 0.588, "formation_energy_eV_per_atom": -1.02, "structure_is_from": "the Materials Project"}, {"formula": "I2O5", "space_group": "P2_1/c", "share_of_atoms": 0.412, "formation_energy_eV_per_atom": -0.221, "structure_is_from": "the Materials Project"}], "energy_above_that_mixture_meV_per_atom": -22}, "measured": ["Measured at 293 K: a = 12.766 Å, b = 7.460 Å, c = 16.217 Å and β = 121.85° (Ok and Halasyamani, Inorganic Chemistry, 2005; COD 4331666). The relaxed volume is 0.7% larger. In the measured cell, the relaxed fractional coordinates put every atom within 0.04 Å of its measured place.", "Measured: volume 19.29 Å³/atom (293 K, diffraction)."], "structure": {"cell": {"a": 12.818, "b": 7.474, "c": 16.241, "beta": 121.85}, "sites": [["Cs", "4e", 0.1247, 0.2459, 0.0606], ["Cs", "4e", 0.37, 0.2474, 0.4288], ["I", "4e", 0.009, 0.5166, 0.2343], ["I", "4e", 0.2324, 0.7207, 0.731], ["I", "4e", 0.27, 0.7232, 0.4953], ["I", "4e", 0.4929, 0.037, 0.738], ["O", "4e", 0.0613, 0.7455, 0.7202], ["O", "4e", 0.0776, 0.5317, 0.8936], ["O", "4e", 0.1074, 0.1147, 0.2501], ["O", "4e", 0.1583, 0.6781, 0.6033], ["O", "4e", 0.1635, 0.548, 0.4208], ["O", "4e", 0.2371, 0.5387, 0.2347], ["O", "4e", 0.3286, 0.7066, 0.9201], ["O", "4e", 0.3867, 0.1142, 0.2433], ["O", "4e", 0.3975, 0.0349, 0.6078], ["O", "4e", 0.3979, 0.5791, 0.5774], ["O", "4e", 0.4109, 0.7452, 0.7521]], "relaxed_in": "r²SCAN", "before_relaxation": {"source": "a measured one from the Crystallography Open Database", "space_group": "P2_1/c", "cell": {"a": 12.766, "b": 7.46, "c": 16.217, "beta": 121.85}, "sites": [["Cs", "4e", 0.1244, 0.2456, 0.0601], ["Cs", "4e", 0.3699, 0.2475, 0.429], ["I", "4e", 0.0075, 0.5185, 0.2326], ["I", "4e", 0.2323, 0.7233, 0.7304], ["I", "4e", 0.2709, 0.7196, 0.4949], ["I", "4e", 0.4932, 0.0367, 0.737], ["O", "4e", 0.0613, 0.7456, 0.72], ["O", "4e", 0.0774, 0.5302, 0.8942], ["O", "4e", 0.1087, 0.114, 0.2513], ["O", "4e", 0.158, 0.6787, 0.6032], ["O", "4e", 0.1624, 0.5468, 0.4205], ["O", "4e", 0.2372, 0.5367, 0.2339], ["O", "4e", 0.3297, 0.7098, 0.9202], ["O", "4e", 0.3856, 0.1131, 0.2442], ["O", "4e", 0.3967, 0.0351, 0.6067], ["O", "4e", 0.3981, 0.5748, 0.5772], ["O", "4e", 0.4111, 0.7452, 0.752]]}}, "notes_on_the_results": {"notes": ["Through their 4 O, I1, I2 and I4 each share corners with 4 I (I–O–I 115 to 122°). Through its 3 O, I3 shares no corner. That count leaves out Cs.", "Another structure of this formula, one from the Materials Project in space group P6_3, lies 4 meV per atom above the crystal, which counts as a tie, and its volume is about 3% smaller.", "The relaxed crystal is itself among the listed phases, one from the Materials Project, and the Materials Project or the COD lists a sample in its space group.", "No moments survive from a start with parallel spins.", "The band gap is indirect, from Γ to a point near k = (0.43, 0.33, −0.2). The least direct gap lies at a point near k = (0.3, 0.26, −0.12). Here k is in the reciprocal axes of the conventional cell."]}, "run_times": {"relaxation_and_ground_state": ["The learned potential PET-MAD, first guess at the structure, which DFT may not use (68 atoms): 78 s on 4 vCPUs (AMD EPYC).", "Our DFT code, r²SCAN single point, 3 runs (68 atoms): from 17 s (9 k-points) to 37 s (32 k-points) on 16 vCPUs, summing to 76 s.", "Our DFT code, r²SCAN relaxation (68 atoms, 12 k-points, 10 steps): 52 s on 16 vCPUs (AMD EPYC).", "Our DFT code, r²SCAN single point with band energies, 3 runs (68 atoms, 12 k-points): from 27 s (bands at 17 k-points) to 68 s (bands at 55 k-points) on 16 vCPUs, summing to 2.5 min.", "Our DFT code, r²SCAN+SOC single point with band energies (68 atoms, 9 k-points, bands at 14 k-points): 3.0 min on 16 vCPUs (Intel Xeon).", "Together these used 2.1 vCPU-hours."]}}